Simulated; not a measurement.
{"formula": "Pt3Ga2Sn", "space_group": "P2_1/m", "property": "relaxed structure and formation energy", "method": {"name": "r²SCAN", "program": "our DFT code", "known_error": "On alloys and other crystals with few anions or none in our tests, it missed measured formation enthalpies by 0.05 eV per atom and volumes by 1.5% on average. Its competing phases and elements may have used any of our builds. Put on one zero, their energies agreed within 0.13 meV per atom in nine of ten, but about one magnetic run in fifty ended in another state."}, "notes": ["A learned potential took the relaxation's first steps, and DFT finished it. No distortion of lower symmetry was looked for, except any that an order of spins or orbitals brings, so the crystal may be unstable against one.", "The values with spin–orbit coupling rest on a further run, with no atom moved. All the others leave it out. In our tests on six compounds, our DFT code and VASP differed by 0.01 eV per atom on average in the coupling's effect on the formation energy.", "The hull is built from a list of measured and predicted phases of these elements, in the same method. Most of those were relaxed by a learned potential and then loosely by DFT, which in a few left the potential's cell as it was.", "In our tests the cohesive energies of 22 transition metals missed by 0.4 eV per atom on average, and a compound carries its elements' errors in proportion.", "The states at the Fermi level are averaged over about 0.1 eV.", "A label such as Pt1 counts that element's sites, in the structure's order.", "The formation energy is relative to fcc Pt, α-Ga and grey Sn.", "Our list of phases has no other structure of this formula, so none was compared.", "r²SCAN puts grey tin, the reference for Sn, about 0.1 eV per atom too far below white tin, the metal (against the real difference in Mehl et al., arXiv:2010.07168). So a metal's formation energy can be about 0.1 eV too high for each Sn atom, as our fit to measured intermetallics also finds, with a wide scatter. That changes its energy above the hull only where elemental Sn is a competing phase."], "structure": {"cell": {"a": 6.434, "b": 4.085, "c": 8.288, "beta": 93.32}, "sites": [["Pt", "2e", 0.1798, 0.25, 0.1835], ["Pt", "2e", 0.2003, 0.25, 0.8417], ["Pt", "2e", 0.2657, 0.25, 0.5129], ["Ga", "2e", 0.8074, 0.25, 0.9837], ["Ga", "2e", 0.9019, 0.25, 0.6245], ["Sn", "2e", 0.5762, 0.25, 0.2911]], "relaxed_in": "r²SCAN", "before_relaxation": {"source": "a calculated one from the Alexandria database", "space_group": "P2_1/m", "cell": {"a": 6.513, "b": 4.13, "c": 8.346, "beta": 93.42}, "sites": [["Pt", "2e", 0.1789, 0.25, 0.1837], ["Pt", "2e", 0.2022, 0.25, 0.8412], ["Pt", "2e", 0.2652, 0.25, 0.5129], ["Ga", "2e", 0.8093, 0.25, 0.9846], ["Ga", "2e", 0.9023, 0.25, 0.6247], ["Sn", "2e", 0.5746, 0.25, 0.2914]]}}, "values": {"formation_energy_eV_per_atom": -0.59, "energy_above_hull_meV_per_atom": 84, "cohesive_energy_eV_per_atom": 4.92, "band_gap_eV": 0.0, "states_at_fermi_level_per_eV_per_atom": 0.27, "unenhanced_sommerfeld_coefficient_mJ_per_K2_per_mol_of_atoms": 0.63, "density_g_per_cm3": 12.88, "volume_Å3_per_atom": 18.12, "magnetic_order": "none", "formation_energy_with_spin_orbit_eV_per_atom": -0.555, "band_gap_with_spin_orbit_eV": 0.0, "states_at_fermi_level_with_spin_orbit_per_eV_per_atom": 0.27, "dimensions_of_bonding": 3, "is_polar": false, "nearest_neighbours_Å": {"Pt–Ga": 2.47, "Pt–Sn": 2.65}, "neighbours": {"Pt1": "5 Ga (2 at 2.47, 2 at 2.66 and 1 at 2.83 Å), 1 Sn at 2.65 Å and 2 Pt at 2.75 and 2.84 Å", "Pt2": "4 Ga (2 at 2.51, 1 at 2.55 and 1 at 2.85 Å), 2 Sn at 2.76 Å and 2 Pt at 2.78 and 2.84 Å", "Pt3": "3 Ga (2 at 2.55 and 1 at 2.57 Å), 2 Pt at 2.75 and 2.78 Å and 3 Sn (2 at 2.77 and 1 at 2.79 Å)", "Ga1": "6 Pt (4 at 2.47 to 2.51 and 2 at 2.83 to 2.85 Å), 1 Sn at 3.02 Å and 1 Ga at 3.07 Å", "Ga2": "6 Pt (3 at 2.55, 1 at 2.57 and 2 at 2.66 Å) and 3 Ga (1 at 3.07 and 2 at 3.21 Å)", "Sn": "6 Pt at 2.65 to 2.79 Å and 1 Ga at 3.02 Å"}, "lowest_mixture_of_other_formulas": [{"formula": "PtGa", "space_group": "P6_3/mmc", "share_of_atoms": 0.667, "formation_energy_eV_per_atom": -0.708, "structure_is_from": "Alexandria"}, {"formula": "PtSn", "space_group": "P6_3/mmc", "share_of_atoms": 0.333, "formation_energy_eV_per_atom": -0.607, "structure_is_from": "the Materials Project"}], "energy_above_that_mixture_meV_per_atom": 84}, "notes_on_the_results": {"notes": ["No lower state came from starting with parallel spins."]}, "run_times": {"relaxation_and_ground_state": ["The learned potential PET-MAD, first guess at the structure, which DFT may not use (12 atoms): 8 s on 4 vCPUs (AMD EPYC).", "Our DFT code, r²SCAN single point, 2 runs (12 atoms): 12 s (144 k-points, light settings) and 20 s (48 k-points, spin-polarised) on 4 vCPUs (Intel Xeon).", "Our DFT code, r²SCAN single point, 3 runs (12 atoms): from 10 s (144 k-points, spin-polarised, light settings) to 22 s (420 k-points) on 16 vCPUs (Intel Xeon), summing to 54 s.", "Our DFT code, r²SCAN relaxation, 2 runs (12 atoms): 14 s (180 k-points, 6 steps) and 26 s (420 k-points, 5 steps) on 16 vCPUs (Intel Xeon).", "Our DFT code, r²SCAN single point with band energies (12 atoms, 200 k-points, bands at 291 k-points): 25 s on 16 vCPUs (Intel Xeon).", "Our DFT code, r²SCAN single point with density of states (12 atoms, 105 k-points, 840-point k-mesh for the density of states): 15 s on 16 vCPUs (Intel Xeon).", "Our DFT code, r²SCAN+SOC single point with density of states (12 atoms, 105 k-points, 840-point k-mesh for the density of states): 84 s on 16 vCPUs (Intel Xeon).", "Together these used 61 vCPU-minutes."]}}